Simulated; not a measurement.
{"formula": "HfTi2Fe3", "space_group": "P4/mmm", "property": "relaxed structure and formation energy", "method": {"name": "r²SCAN", "program": "our DFT code", "known_error": "On magnetic metals in our tests, it missed measured formation enthalpies by 0.08 eV per atom and volumes by 2% on average. Its competing phases and elements may have used any of our builds. Put on one zero, their energies agreed within 0.13 meV per atom in nine of ten, but about one magnetic run in fifty ended in another state."}, "notes": ["A learned potential took the relaxation's first steps, and DFT finished it. No distortion of lower symmetry was looked for, except any that an order of spins or orbitals brings, so the crystal may be unstable against one.", "The values with spin–orbit coupling rest on a further run, with no atom moved and the spins started along c. All the others leave it out.", "The hull is built from a list of measured and predicted phases of these elements, in the same method. Most of those were relaxed by a learned potential and then loosely by DFT, which in a few left the potential's cell as it was.", "In our tests the cohesive energies of 22 transition metals missed by 0.4 eV per atom on average, and a compound carries its elements' errors in proportion.", "The states at the Fermi level are averaged over about 0.1 eV.", "A label such as Fe1 counts that element's sites, in the structure's order.", "The formation energy is relative to hcp Hf, ω-Ti (lower in r²SCAN than its usual form) and ferromagnetic bcc Fe.", "Our list of phases has no other structure of this formula, so none was compared.", "r²SCAN puts the magnetic metals Cr, Fe and Co too low in energy beside many of their compounds, so one that has been made can seem unstable, most of all where that element is among its competing phases. In our tests, the formation energies of CoSb, Co₂P, Zr₂Co, HfCo₂, FeGe, FeSi and Cr₃Si lay about 0.1 to 0.2 eV per atom above measured ones, but those of Pt's alloys with Cr or Fe (CrPt₃, FePt, FePt₃ and Fe₃Pt) lay about as far below.", "r²SCAN can give a metal moments that are too large, or that the real one lacks, and can choose the wrong order."], "caution": "Some of these results are doubtful; see the notes after them.", "values": {"formation_energy_eV_per_atom": -0.162, "energy_above_hull_meV_per_atom": 54, "cohesive_energy_eV_per_atom": 5.12, "band_gap_eV": 0.0, "states_at_fermi_level_per_eV_per_atom": 0.22, "unenhanced_sommerfeld_coefficient_mJ_per_K2_per_mol_of_atoms": 0.53, "density_g_per_cm3": 8.98, "volume_Å3_per_atom": 13.62, "magnetic_order": "antiferromagnetic", "kind_of_order_is_decided_in_this_method": false, "net_moment_μB_per_formula_unit": 0.0, "formation_energy_with_spin_orbit_eV_per_atom": -0.168, "band_gap_with_spin_orbit_eV": 0.0, "states_at_fermi_level_with_spin_orbit_per_eV_per_atom": 0.22, "dimensions_of_bonding": 3, "is_polar": false, "nearest_neighbours_Å": {"Ti–Fe": 2.57, "Hf–Fe": 2.67}, "neighbours": {"Hf": "8 Fe at 2.67 Å, 4 Hf at 3.01 Å and 2 Ti at 3.05 Å", "Ti": "8 Fe (4 at 2.57 and 4 at 2.58 Å), 5 Ti (1 at 2.91 and 4 at 3.01 Å) and 1 Hf at 3.05 Å", "Fe1": "8 Ti at 2.58 Å and 6 Fe (2 at 2.90 and 4 at 3.01 Å)", "Fe2": "4 Ti at 2.57 Å, 4 Hf at 2.67 Å and 5 Fe (1 at 2.90 and 4 at 3.01 Å)"}, "lowest_mixture_of_other_formulas": [{"formula": "TiFe", "space_group": "Pm-3m", "share_of_atoms": 0.667, "formation_energy_eV_per_atom": -0.228, "structure_is_from": "the Materials Project"}, {"formula": "HfFe2", "space_group": "Fd-3m", "share_of_atoms": 0.25, "formation_energy_eV_per_atom": -0.256, "structure_is_from": "the Materials Project"}, {"formula": "Hf", "share_of_atoms": 0.083}], "energy_above_that_mixture_meV_per_atom": 54}, "structure": {"cell": {"a": 3.012, "c": 9.006}, "sites": [["Hf", "1a", 0, 0, 0], ["Ti", "2g", 0, 0, 0.3387], ["Fe", "1d", 0.5, 0.5, 0.5], ["Fe", "2h", 0.5, 0.5, 0.1782]], "relaxed_in": "r²SCAN", "before_relaxation": {"source": "a calculated one from the Alexandria database", "space_group": "P4/mmm", "cell": {"a": 3.012, "c": 9.078}, "sites": [["Hf", "1a", 0, 0, 0], ["Ti", "2g", 0, 0, 0.3385], ["Fe", "1d", 0.5, 0.5, 0.5], ["Fe", "2h", 0.5, 0.5, 0.1795]]}}, "repeats": [{"of": "relaxation and ground state", "report": ["VASP relaxed HfTi₂Fe₃ again in r²SCAN, from our DFT code's structure but with its own starting spins, with VASP's own PAW files and energies of the elements. Our DFT code's values are in brackets.", "It has space group P4/mmm, with a = 3.001 Å (3.012 Å), c = 9.004 Å (9.006 Å), and no atom shifted by more than 0.005 Å within the cell.", "Formation energy: −0.168 eV per atom (−0.162).", "Volume: 13.52 Å³ per atom (13.62).", "Gap: 0.00 eV (0.00).", "Net moment: 0.00 μB per formula unit (0.00).", "Largest site moment: 0.00 μB (1.06).", "Magnetism: no moments.", "This is the lowest state found from 17 collinear starts (two more did not converge). On the structure relaxed from parallel spins, rougher runs with fewer k-points give the states these energies in meV per magnetic atom: no moments, 0; parallel on Fe1 (0.7 μB on Fe), +9.4; parallel on Fe1 (0.8 μB on Fe), +10.9. With each relaxed and with the full k-points, this state lies 0.6 meV per magnetic atom below the state whose large Fe spins are parallel. The atoms that count as magnetic here are 1/3 of the Fe.", "VASP's own search ended in a state without moments. Started from the ground state's state, it gave no result."], "run_times": {"this_calculation": ["The learned potential PET-OMat, finite-difference Hessian to precondition DFT's relaxation, 8 runs: from 8 s to 14 s (both of those: 6 atoms) on 4 vCPUs, summing to 83 s."]}}], "notes_on_the_results": {"notes": ["The magnetic order is undecided, since the lowest states are too close to rank with confidence.", "Its electrons could fill whole bands, but these overlap the next by at least 0.70 eV."]}, "run_times": {"relaxation_and_ground_state": ["The learned potential PET-OMat, first guess at the structure, which DFT may not use (6 atoms): 9 s on 4 vCPUs (AMD EPYC).", "Our DFT code, r²SCAN single point, 4 runs (6 atoms, spin-polarised): from 27 s (486 k-points, light settings) to 98 s (128 k-points) on 4 vCPUs (AMD EPYC), summing to 3.1 min.", "Our DFT code, r²SCAN relaxation, 2 runs (6 atoms, 432 k-points): 13 s (5 steps) and 27 s (spin-polarised, 7 steps) on 4 vCPUs (AMD EPYC).", "Our DFT code, r²SCAN relaxation (6 atoms, 392 k-points, spin-polarised, 10 steps): 15 s on 16 vCPUs (AMD EPYC).", "Our DFT code, r²SCAN single point, 20 runs: from 4 s (6 atoms, 486 k-points, light settings) to 39 s (12 atoms, 324 k-points, spin-polarised, light settings) on 4 vCPUs (AMD EPYC), summing to 6.2 min.", "Our DFT code, r²SCAN single point, 4 runs (spin-polarised): from 17 s (12 atoms, 300 k-points, light settings) to 46 s (24 atoms, 192 k-points, light settings) on 16 vCPUs (AMD EPYC), summing to 1.8 min.", "Our DFT code, r²SCAN single point with band energies, 4 runs (12 atoms, 512 k-points, spin-polarised): from 32 s (bands at 10 k-points) to 58 s (bands at 431 k-points) on 16 vCPUs (AMD EPYC), summing to 2.7 min.", "Our DFT code, r²SCAN single point with density of states (12 atoms, 162 k-points, 1,296-point k-mesh for the density of states, spin-polarised): 17 s on 16 vCPUs (AMD EPYC).", "Our DFT code, r²SCAN+SOC single point with density of states (12 atoms, 162 k-points, 1,296-point k-mesh for the density of states): 73 s on 16 vCPUs (AMD EPYC).", "Together these used 2.4 vCPU-hours."]}}